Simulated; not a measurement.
{"formula": "CsPbCl5", "space_group": "Immm", "property": "band gap", "method": {"name": "HSE06, without phonons or spin–orbit coupling, but for the values that name the coupling", "program": "dft", "known_error": "In our tests on 150 semiconductors to which it gave 1 to 4 eV, HSE06 missed the measured gap by 0.3 eV on average, and was up to about 1 eV too narrow in ionic ones."}, "notes": ["The change that spin–orbit coupling makes to the gap is from HSE06 made self-consistent with it.", "Coordinates of k are in the reciprocal axes of the conventional cell."], "caution": "The crystal's structure or ground state is in some doubt; see the notes after the results.", "structure": {"cell": {"a": 5.488, "b": 7.22, "c": 10.974}, "sites": [["Cs", "2a", 0, 0, 0], ["Pb", "2c", 0.5, 0.5, 0], ["Cl", "2d", 0.5, 0, 0.5], ["Cl", "8l", 0, 0.2462, 0.3429]], "relaxed_in": "r²SCAN+rVV10", "starting_structure": "a calculated one from the Alexandria database"}, "values": {"band_gap_eV": 2.21, "gap_type": "indirect", "valence_top_at": "zone-boundary point k = (0.5, 0, 0.5)", "conduction_bottom_at": "zone-boundary point k = (0, 0, 1)", "least_direct_gap_eV": 2.31, "least_direct_gap_at": "Γ", "band_gap_with_spin_orbit_eV": 2.24, "least_direct_gap_with_spin_orbit_eV": 2.34}, "ground_state": {"method": "r²SCAN+rVV10", "program": "dft", "energy_above_hull_meV_per_atom": 81, "band_gap_eV": 1.36, "band_gap_with_spin_orbit_eV": 1.39, "magnetic_order": "none"}, "notes_on_the_results": {"notes": ["The remaining notes are on the crystal's structure and ground state.", "The crystal's strongest bonds, judged by their lengths, formed layers before its relaxation, and now form a three-dimensional network."]}, "run_times": {"this_property": ["HSE06 single point with band energies, 2 runs (7 atoms): 7 s (3×3×3 k-mesh, bands at 2 k-points) and 15 s (75 k-points, bands at 7 k-points) on 16 vCPUs (Intel Xeon).", "HSE06+SOC single point with band energies (7 atoms, 3×3×3 k-mesh, bands at 2 k-points): 53 s on 16 vCPUs (Intel Xeon).", "Together these used 20 vCPU-minutes."]}}